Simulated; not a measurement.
{"formula": "CoFe3V2(PO4)6", "space_group": "P1", "property": "magnetic ground state among collinear orders", "method": {"name": "r²SCAN+U (U = 2.3 eV on Co, 2.5 eV on Fe and 1 eV on V)", "program": "dft", "known_error": "On oxides and halides with a U in our tests, it told rightly whether a magnet has a net moment or is an antiferromagnet in 158 of 184, missed measured ordered moments by 0.3 μB on average, and gave an order to 10 of 11 that really have none. Its competing phases and elements may have used any of our builds. Put on one zero, their energies agreed within 0.13 meV per atom in nine of ten, but about one magnetic run in fifty ended in another state."}, "notes": ["The moments are spins alone, and a site's is that within a sphere whose radius is about 0.4 of its atom's shortest bond.", "A label such as Fe3 counts that element's sites, in the structure's order.", "In our tests on oxides, the gap in r²SCAN with a U missed measured ones by 0.5 eV on average, and was about as often too wide as too narrow.", "With a U, an order of the d orbitals can distort a crystal far more than it really does."], "caution": "Some of these results are doubtful; see the notes after them.", "values": {"magnetic_order": "ferrimagnetic", "kind_of_order_is_decided_in_this_method": false, "net_moment_μB_per_formula_unit": 1.0, "magnetisation_T": 0.027, "site_moments_μB": {"Co": -3.01, "Fe3": 3.96, "Fe2": 3.97, "Fe1": -3.97, "V2": -1.59, "V1": 1.59, "O13": -0.09, "O9": -0.09, "O4": -0.09, "O22": 0.05, "O18": 0.04, "O14": 0.05, "O2": -0.05, "O6": -0.05, "O10": -0.05, "O16": 0.08, "O21": 0.09, "O1": 0.09, "O24": -0.1, "O5": -0.1, "O20": -0.13, "O8": 0.08, "O17": 0.09, "O12": 0.08, "O15": 0.04, "O19": 0.05, "O11": 0.05, "O23": -0.05, "O7": -0.06, "O3": -0.05}, "list_of_orders": [{"order": "spins opposed in none of the Co–V1 pairs at 2.93 Å, all of the Fe3–V2 pairs at 2.95 Å, all of the Fe2–V2 pairs at 2.95 Å and all of the Co–Fe3 pairs at 4.14 Å", "energy_meV_per_magnetic_atom": -17.7}, {"order": "the ground state's order (spins opposed in all of the Co–V1 pairs at 2.93 Å, all of the Fe3–V2 pairs at 2.95 Å, all of the Fe2–V2 pairs at 2.95 Å and all of the Co–Fe3 pairs at 4.14 Å)", "energy_meV_per_magnetic_atom": -17.5}, {"order": "spins opposed in all of the Co–V1 pairs at 2.93 Å, none of the Fe3–V2 pairs at 2.95 Å, none of the Fe2–V2 pairs at 2.95 Å and all of the Co–Fe3 pairs at 4.14 Å", "energy_meV_per_magnetic_atom": -17.5}, {"order": "Co and V opposed to Fe (spins opposed in none of the Co–V1 pairs at 2.93 Å, all of the Fe3–V2 pairs at 2.95 Å, all of the Fe2–V2 pairs at 2.95 Å and all of the Co–Fe3 pairs at 4.14 Å)", "energy_meV_per_magnetic_atom": -11.9}, {"order": "Co opposed to Fe and V (spins opposed in all of the Co–V1 pairs at 2.93 Å, none of the Fe3–V2 pairs at 2.95 Å, none of the Fe2–V2 pairs at 2.95 Å and all of the Co–Fe3 pairs at 4.14 Å)", "energy_meV_per_magnetic_atom": -9.6}, {"order": "Co and Fe opposed to V (spins opposed in all of the Co–V1 pairs at 2.93 Å, all of the Fe3–V2 pairs at 2.95 Å, all of the Fe2–V2 pairs at 2.95 Å and none of the Co–Fe3 pairs at 4.14 Å)", "energy_meV_per_magnetic_atom": -4.5}, {"order": "parallel spins", "energy_meV_per_magnetic_atom": 0}]}, "structure": {"cell": {"a": 8.272, "b": 8.294, "c": 8.388, "alpha": 61.8, "beta": 61.87, "gamma": 62.32}, "sites": [["Co", "1a", 0, 0, 0], ["Fe", "1a", 0.2907, 0.2926, 0.2952], ["Fe", "1a", 0.5018, 0.5007, 0.4992], ["Fe", "1a", 0.7916, 0.7933, 0.7954], ["V", "1a", 0.1444, 0.1466, 0.1466], ["V", "1a", 0.6469, 0.647, 0.6477], ["P", "1a", 0.0984, 0.695, 0.3968], ["P", "1a", 0.1944, 0.6006, 0.8971], ["P", "1a", 0.3944, 0.0968, 0.6955], ["P", "1a", 0.5985, 0.8978, 0.1949], ["P", "1a", 0.6957, 0.3973, 0.0991], ["P", "1a", 0.8969, 0.1961, 0.6004], ["O", "1a", 0.0409, 0.6452, 0.8203], ["O", "1a", 0.0509, 0.2095, 0.3985], ["O", "1a", 0.0854, 0.8981, 0.2423], ["O", "1a", 0.1408, 0.54, 0.3236], ["O", "1a", 0.1531, 0.754, 0.9725], ["O", "1a", 0.2056, 0.3968, 0.0512], ["O", "1a", 0.2384, 0.0818, 0.8963], ["O", "1a", 0.2535, 0.652, 0.4711], ["O", "1a", 0.3248, 0.1383, 0.5387], ["O", "1a", 0.3946, 0.0514, 0.2073], ["O", "1a", 0.3989, 0.5873, 0.7429], ["O", "1a", 0.4676, 0.254, 0.6537], ["O", "1a", 0.5397, 0.322, 0.142], ["O", "1a", 0.5496, 0.8936, 0.711], ["O", "1a", 0.5848, 0.7434, 0.3958], ["O", "1a", 0.6443, 0.824, 0.0402], ["O", "1a", 0.6526, 0.469, 0.2548], ["O", "1a", 0.7096, 0.5525, 0.8984], ["O", "1a", 0.7426, 0.4003, 0.5848], ["O", "1a", 0.7551, 0.9738, 0.153], ["O", "1a", 0.8193, 0.0418, 0.6439], ["O", "1a", 0.8943, 0.708, 0.5516], ["O", "1a", 0.8995, 0.2433, 0.0843], ["O", "1a", 0.9692, 0.1559, 0.7549]], "relaxed_in": "r²SCAN+U (U = 2.3 eV on Co, 2.5 eV on Fe and 1 eV on V)", "starting_structure": "a calculated one from the Alexandria database"}, "ground_state": {"method": "r²SCAN+U", "program": "dft", "energy_above_hull_meV_per_atom": 69}, "notes_on_the_results": {"notes": ["By their coarse meshes of k-points, the list's energies can be several meV off.", "The crystal's relaxation began in space group R3 with 36 atoms in the primitive cell, and didn't keep that symmetry.", "The magnetic order is undecided, since the lowest states are too close to rank with confidence. One of them has a net moment of 3.0 μB per formula unit, and the values are for another. Spins are opposed in all of the Co–V1 pairs at 2.93 Å and in all of the Fe3–V2 pairs at 2.93 Å.", "This is the lowest state found from 50 collinear starts. The list's distances and energies, per Co or Fe or V atom, are from rougher runs with fewer k-points, on the structure relaxed from parallel spins. With the two compared states relaxed and with the full k-points, this state lies 17.9 meV per Co or Fe or V atom below parallel spins. The order that is lowest in the list has no final run to set against this one, so the pattern of the opposed spins is in doubt. The list leaves out further states, from −17.0 up.", "The electrons with a U may settle in several states, and this is the lowest that a search found in this cell. The orbitals with a U have less symmetry than the starting structure, and the atoms were free to follow. A run that starts from free atoms' orbitals, with high parallel spins, ends instead in a metal. That lies 21 meV per atom above the lowest state that a search of the orbitals finds, with both on a starting guess that a learned potential had relaxed and DFT hadn't."]}}